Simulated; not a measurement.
{"formula": "TiI3Br", "space_group": "P2_1/m", "property": "Bader charges", "method": {"name": "r²SCAN+rVV10, with Bader's analysis of the density", "program": "our DFT code", "known_error": "In our tests on over 100 crystals, our DFT code's and VASP's mean charges of an element differed by 0.01 e in the median, and by about 0.3 e at most, in perchlorates, where our DFT code's match a calculation with all the electrons."}, "notes": ["A Bader charge is not an oxidation state: in a salt it's usually smaller, and in an alloy it also counts how the atoms share the space.", "Our own script averages the atoms' charges, and gives any maximum of the density on a bond between two like atoms of a non-metal or metalloid to those atoms.", "The values leave out spin–orbit coupling.", "The remaining notes are on the crystal's structure and ground state.", "With spin–orbit coupling a gap in r²SCAN+rVV10 is usually too narrow, so it needn't be nearer the real one than the gap without."], "caution": "The crystal's structure or ground state is in some doubt; see the notes after the results.", "structure": {"cell": {"a": 7.204, "b": 8.479, "c": 7.123, "beta": 107.95}, "sites": [["Ti", "2e", 0.1357, 0.25, 0.3744], ["I", "2e", 0.7649, 0.25, 0.2532], ["I", "4f", 0.2571, 0.0062, 0.2412], ["Br", "2e", 0.2458, 0.25, 0.7184]], "relaxed_in": "r²SCAN+rVV10", "starting_structure": "a calculated one from the Alexandria database"}, "values": {"mean_charges_e": {"Ti": 1.71, "I": -0.4, "Br": -0.5}, "mean_basin_volumes_Å3": {"Ti": 11.4, "I": 50.9, "Br": 42.2}}, "ground_state": {"method": "r²SCAN+rVV10", "program": "our DFT code", "energy_above_hull_meV_per_atom": 12, "magnetic_order": "none"}, "notes_on_the_results": {"notes": ["The remaining notes are on the crystal's structure and ground state.", "In our tests on crystals of molecules, so narrow a gap in r²SCAN+rVV10 was typically 25 to 40% narrower than HSE06's."]}, "run_times": {"this_property": ["Our DFT code, r²SCAN+rVV10 single point with Bader charges (10 atoms, 120 k-points): 20 s on 16 vCPUs (Intel Xeon)."]}}